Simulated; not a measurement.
{"formula": "SrAgAu2Ga2", "space_group": "P-3m1", "property": "plasma frequency and Fermi velocity", "method": {"name": "r²SCAN", "program": "The DFT code and BoltzTraP2 26.3.1", "known_error": "In our tests on 28 metals, its plasma frequencies missed the measured ones by 13% in the median and were mostly too high, most of all in the magnets Fe and FeSn, at 1.7 and 2.6 times the measured."}, "notes": ["BoltzTraP2 interpolated the bands from 523 irreducible k-points. The sums over the Fermi surface are at 300 K, without spin–orbit coupling. The plasma frequency is Drude's, unscreened. All electrons are taken to have one mean free path λ, which isn't calculated. Correlations that make electrons heavier are left out."], "values": {"plasma_frequency_eV": 5.87, "rms_fermi_velocity_1e5_m_per_s": 8.75, "resistivity_times_mean_free_path_1e-16_ohm_m2": 13.5, "lowest_plasma_frequency_eV": 3.0, "highest_plasma_frequency_eV": 6.87, "resistivity_times_mean_free_path_along_best_axis_1e-16_ohm_m2": 10.4, "resistivity_times_mean_free_path_along_worst_axis_1e-16_ohm_m2": 32.8}, "structure": {"cell": {"a": 4.471, "c": 7.327}, "sites": [["Sr", "1a", 0, 0, 0], ["Ag", "1b", 0, 0, 0.5], ["Au", "2d", "1/3", "2/3", 0.3031], ["Ga", "2d", "1/3", "2/3", 0.6899]], "relaxed_in": "r²SCAN", "starting_structure": "a calculated one from the Alexandria database"}, "ground_state": {"method": "r²SCAN", "program": "dft", "energy_above_hull_meV_per_atom": 35, "magnetic_order": "none"}, "notes_on_the_results": {"notes": ["The plasma frequency is 6.87 eV in the ab plane and 3.00 along c, with a root mean square of 5.87. On their own k-mesh, these sums have 0.36 states per eV and atom at the Fermi level.", "The resistivity times λ is 10.4 × 10⁻¹⁶ Ω m² in the ab plane and 32.8 along c, with a harmonic mean of 13.5."]}, "run_times": {"this_property": ["r²SCAN single point with band energies, 2 runs (6 atoms, 450 k-points): 15 s (bands at 82 k-points) and 28 s (bands at 211 k-points) on 4 vCPUs (AMD EPYC).", "r²SCAN single point with band energies, 3 runs (6 atoms, 450 k-points): from 12 s (bands at 320 k-points) to 15 s (bands at 523 k-points) on 16 vCPUs (AMD EPYC), summing to 40 s.", "BoltzTraP2, band interpolation and Boltzmann transport, 3 runs (6 atoms, 5 bands): from 15 s (82 irreducible k-points) to 22 s (523 irreducible k-points) on 4 vCPUs (AMD EPYC), summing to 52 s.", "Together these used 17 vCPU-minutes."]}}